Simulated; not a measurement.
{"step": "Al(CH2CHCH2)(N(CH3)2)* → Al(CH2CHCH2)* + N(CH3)2*", "face": "NiAl(110)", "about": "Part of a network of reactions for the thermal atomic layer deposition of NiAl on itself. The slab was cut from the crystal at rev-vdW-DF2's lattice (a = 2.881 Å), and is 6.2 Å thick, with its lowest 50% of atoms held and Al and Ni outermost. In rev-vdW-DF2 it had the lowest surface energy of 8 endings of 5 low-index faces that aren't polar, each in its smallest cell, at chemical potentials midway between those of the film's equilibria with its two neighbouring solids. In rev-vdW-DF2's tests of this slab with Cl, CO and an adatom, a finer k-mesh than the energies' moved an energy of adsorption by up to 0.02 eV (1.2%), a wider cell (where the site was the same) by 0.01 eV (1.1%), and more held layers by 0.04 eV (2.9%), where the percentages are of those energies' mean size.", "method": "Plane-wave PAW DFT in our DFT code. rev-vdW-DF2 made the structures and vibrations, from starts that learned potentials proposed, and r²SCAN+rVV10, optB88-vdW and RPBE are single points on those structures. optB88-vdW is close kin to rev-vdW-DF2, so their agreement shows little, and RPBE has no dispersion, so it binds large fragments too weakly. A star marks what is adsorbed. Each fragment is alone in its cell on a clean face, where a film that grows is crowded and rough. Energies are electronic, with no zero-point energy unless they say so. The slab is Al32Ni32, with its lowest 32 atoms held, in a cell of 0.94 nm² by 25 Å, with a dipole correction. Its k-mesh is 2×2 shifted for structures and 3×3 for energies, which are extrapolated from a Gaussian smearing of 0.2 eV. Each energy had a search for lower electronic states. rev-vdW-DF2's also tested for a magnet, and the other methods have spin only where it found one. Wavenumbers are with the slab held still, so by the reduced mass the stretch of a bond to one of its atoms is too low, by up to about half where that atom is much the lighter. Reactants and products are each at their lowest found, and apart, from runs that aren't among those timed here. Atoms count as bonded within 1.22 times the sum of their covalent radii plus 0.1 Å, and hollows of different stacking aren't told apart.", "search": "The learned potential PET-MAD began 18 scans and 40 guesses with the bonds half made, and refined the lowest, which it also tried at 24 other places. Another learned potential climbed from 32 copies of the lowest tops. DFT tried 4 of the lowest paths, and a lower one may exist. Moves between sites and conformers are taken to be faster than the step. One calculator jumped between all these structures, which is the likely cause of any warning on its trajectory's energy.", "known_errors": ["Against 15 barriers of small molecules on Ru, Rh, Ir and NiAl, derived from measurements (three are those of functionals that match molecular beams, one of them RPBE), the mean absolute error was 0.41 eV (46% of the mean size) in rev-vdW-DF2, 0.50 (55%) in r²SCAN+rVV10, 0.35 (39%) in optB88-vdW and 0.16 (18%) in RPBE. On average rev-vdW-DF2 put the 7 from the gas 0.56 eV (77%) too low, the 5 splittings on the surface 0.29 eV (31%) too low and the 3 recombinations 0.28 eV (22%) too high. In rev-vdW-DF2, 29 differences between them of over 0.2 eV (0.87 on average) were 58% off, and 86% had the right sign. So rev-vdW-DF2 missed our pass mark (0.2 eV and 25%, with differences under 50% off and 85% right in sign). RPBE met it. Trends between faces are barely tested. No measured case had a halogen, a precursor or a large ligand, or was on Mo or a silicide.", "In all 26 whole reactions that were checked against tabulated enthalpies (of metal halides, carbonyls and RuO₄), all four methods put the way from the gaseous precursor to the film too far uphill, by a mean 1.6 to 1.9 eV a molecule (47% to 57% of the mean size). Their spread doesn't show this error, and how it's shared among the steps is unknown.", "A random 162 steps were searched again on PET-MAD alone, about three times as hard and from another seed. In rev-vdW-DF2 its top was over 0.1 eV lower (about 14% of a typical barrier) in 24, and that much higher in 11. Only 10 of the lower ones were converged saddles that lead to the products, and those were at most 0.5 eV lower.", "As a test of the program alone, VASP made r²SCAN+rVV10 single points on the same structures for 1099 steps of smaller fragments without spin. Its barriers differed from our DFT code's by a mean 0.004 eV (0.6% of their mean size), and by at most 0.03."], "outcome": "The top is a saddle that was converged on DFT's forces, with a negative curvature along its mode. DFT relaxations from its two sides gave the structures before and after it. Those could stop at 0.05 eV/Å, so either may be a shelf and no true minimum.", "top_above_the_reactants_eV": {"rev-vdW-DF2": 1.0, "r²SCAN+rVV10": 1.06, "optB88-vdW": 1.0, "RPBE": 0.87, "range": "0.19 eV, 19% of their mean size (0.06 eV without RPBE)"}, "reaction_energy_eV": {"rev-vdW-DF2": 0.81, "r²SCAN+rVV10": 0.84, "optB88-vdW": 0.84, "RPBE": 0.71, "range": "0.13 eV, 16% of their mean size (0.03 eV without RPBE)", "signs": "agree"}, "rates": {"about": "By transition-state theory, at kT/h over the highest in free energy of the top and the two sides, with no tunnelling, diffusion or count of equivalent paths. Where two fragments meet, a constant is per site, and is to be multiplied by both coverages. The adsorbate's atoms vibrate harmonically on a rigid slab, with imaginary modes and those under 50 cm⁻¹ raised to that, which understates the entropy of what is loosely bound.", "°C": [200, 300, 400], "forward": {"rev-vdW-DF2_zero_point_change_to_the_top_eV": -0.06, "rev-vdW-DF2_prefactor_over_the_top_at_300_°C_per_s": "3.0e+13", "log10_rate_constant_per_s": {"rev-vdW-DF2": [3.4, 5.2, 6.5], "r²SCAN+rVV10": [2.7, 4.7, 6.0], "optB88-vdW": [3.4, 5.2, 6.5], "RPBE": [4.8, 6.4, 7.5], "range": [2.1, 1.7, 1.5], "range_without_RPBE": [0.7, 0.5, 0.5]}}, "backward": {"rev-vdW-DF2_zero_point_change_to_the_top_eV": -0.03, "rev-vdW-DF2_prefactor_over_the_top_at_300_°C_per_s": "8.4e+12", "log10_rate_constant_per_s": {"rev-vdW-DF2": [11.1, 11.5, 11.7], "r²SCAN+rVV10": [10.8, 11.2, 11.5], "optB88-vdW": [11.4, 11.7, 11.9], "RPBE": [11.5, 11.8, 12.0], "range": [0.7, 0.6, 0.5], "range_without_RPBE": [0.6, 0.5, 0.4]}}}, "in_rev-vdW-DF2": {"apart": {"Al(CH2CHCH2)(N(CH3)2)*": "Al to 2 Al and 2 Ni; N to 1 Al", "Al(CH2CHCH2)*": "Al to 2 Al and 2 Ni", "N(CH3)2*": "N to 2 Al"}, "along_the_path": {"before": {"eV_against_the_top_on_the_structures_mesh": -1.03, "parting_Al1–N14_Å": 1.95, "bonded": "Al to 2 Al and 2 Ni; N to 1 Al"}, "top": {"eV_against_the_top_on_the_structures_mesh": 0.0, "parting_Al1–N14_Å": 4.03, "bonded": "Al to 2 Al and 2 Ni; N to 1 Al"}, "after": {"eV_against_the_top_on_the_structures_mesh": -0.14, "parting_Al1–N14_Å": 4.59, "bonded": "Al to 2 Al and 2 Ni; N to 1 Al and 1 Ni"}}, "at_the_top": {"bonds_to_the_slab_Å": {"Al1–Ni(s)": [2.34, 2.37], "Al1–Al(s)": [2.76, 2.82], "N14–Al(s)": [1.88]}, "own_bonds_Å": {"Al1–C2": 1.99, "C2–C5": 1.48, "C5–C7": 1.35, "C10–N14": 1.45, "N14–C15": 1.45}, "bader_charge_e": 0.1, "bader_charges_e": {"Al1": 1.5, "C2": -0.64, "C5": -0.07, "C7": -0.08, "C10": 0.33, "N14": -1.31, "C15": 0.33}, "work_function_eV": {"clean": 4.89, "with_it": 4.2}, "d_band_centre_of_the_bonded_atoms_when_clean_eV": -1.53, "largest_move_of_a_slab_atom_Å": 0.28, "wavenumbers_cm-1": "20 37 52 73 76 81 107 146 149 162 208 218 239 251 258 314 405 488 566 639 690 859 913 926 958 975 993 1028 1059 1101 1136 1163 1211 1280 1375 1381 1396 1399 1408 1415 1426 1445 1587 2834 2843 2883 2890 2924 2942 2962 3017 3037 3040 3129", "structure_Å": "Al1 0.00 0.00 1.76; C2 0.21 -0.23 3.72; H3 0.04 0.68 4.30; H4 -0.47 -1.03 4.05; C5 1.63 -0.67 3.69; H6 2.38 0.13 3.78; C7 2.07 -1.91 3.43; H8 1.38 -2.75 3.31; H9 3.14 -2.14 3.35; C10 -4.16 -0.04 2.82; H11 -3.37 0.17 3.57; H12 -5.11 -0.18 3.37; H13 -4.27 0.85 2.18; N14 -3.83 -1.21 2.03; C15 -3.64 -2.37 2.89; H16 -4.56 -2.61 3.46; H17 -3.36 -3.26 2.31; H18 -2.84 -2.18 3.63; Al(s) -1.65 1.25 -0.07; Al(s) 1.82 -1.23 -0.02; Ni(s) 0.89 1.15 -0.11; Ni(s) -0.71 -1.17 -0.14; Al(s) -3.19 -1.16 0.27"}}, "doubts": ["Some of these results are doubtful; see the notes after them."], "notes_on_the_results": {"doubts": ["On a rigid slab the saddle has no imaginary mode, so its lowest one is left out of the rates."]}, "run_times": ["a search for a fragment's poses with the learned potential PET-MAD (82 atoms): 872 s on 16 vCPUs (AMD EPYC).", "a search for a step's saddles with the learned potential PET-MAD (82 atoms): 1,286 s on 16 vCPUs (AMD EPYC).", "rev-vdW-DF2 search for a saddle and its ends in our DFT code, with the learned potential PET-MAD choosing the steps, 2 runs (82 atoms): 288 to 991 s each on 16 vCPUs (AMD EPYC).", "rev-vdW-DF2 relaxation of a slab in our DFT code (64 atoms): 23 s on 16 vCPUs (AMD EPYC).", "rev-vdW-DF2 single point on a slab in our DFT code, with a search for lower electronic states, 3 runs (64 to 82 atoms): 12 to 327 s each on 16 vCPUs (AMD EPYC).", "r²SCAN+rVV10 single point on a slab in our DFT code, with a search for lower electronic states, 2 runs (64 to 82 atoms): 68 to 161 s each on 16 vCPUs (AMD EPYC).", "optB88-vdW single point on a slab in our DFT code, with a search for lower electronic states, 2 runs (64 to 82 atoms): 25 to 49 s each on 16 vCPUs (AMD EPYC).", "RPBE single point on a slab in our DFT code, with a search for lower electronic states, 2 runs (64 to 82 atoms): 17 to 41 s each on 16 vCPUs (AMD EPYC).", "searches for saddles and their ends with a learned potential, and not DFT (82 atoms): 15 s on one shared H100.", "rev-vdW-DF2 force constants of an adsorbate by finite differences in our DFT code, 3 runs (82 atoms): 539 to 579 s each on 16 vCPUs (AMD EPYC)."]}